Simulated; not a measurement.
{"formula": "Fe5As", "space_group": "C2/m", "property": "orbital make-up of the electronic states", "method": {"name": "r²SCAN, with Löwdin's projections of the states", "program": "our DFT code", "known_error": "In our tests on 61 crystals, our DFT code and VASP agreed within 0.05 eV on a centre and 1 point on a share nine times in ten, but another choice of orbitals often changes a share by 10 to 60% of itself, and typically moves a centre by 0.1 eV, or by 0.3 for an early metal's d and 0.7 for a metal's p."}, "notes": ["Our DFT code projects the states on free atoms' orbitals, made orthogonal by Löwdin's method, and our own script averages over energy, so counts and shares are approximate.", "A shell's centre is the mean energy of the middle 80% of its filled states, over all its element's atoms, and its marks are the means around their 10% and 90% points. Its count includes its share of the bonds, so a formally empty shell has one too.", "Energies are from the Fermi level, and states are counted down to −12 eV, or −17 for As 4s and As 4p. A shell may have gaps between its marks, so its centre is a mean and needn't be a level. Weight in a distant band can pull a mark far out, and the centre too.", "Densities of states are of both spins, and are converged to about 5%, except beside narrow peaks and in dips. Those at the Fermi level are averaged over about 0.1 eV, so beside a steep edge they take in its tail.", "The rest of the states lies in shells that aren't named, such as most elements' outer s, or in no orbital, as between the atoms. Most metals' empty p shells aren't projected on, so their neighbours' counts and shares take in part of that weight.", "The remaining notes are on the crystal's structure and ground state.", "r²SCAN puts the magnetic metals Cr, Fe and Co too low in energy beside many of their compounds, so one that has been made can seem unstable, most of all where that element is among its competing phases.", "r²SCAN can give a metal moments that are too large, or that the real one lacks, and can choose the wrong order."], "structure": {"cell": {"a": 8.74, "b": 3.092, "c": 5.777, "beta": 108.7}, "sites": [["Fe", "2a", 0, 0, 0], ["Fe", "4i", 0.3338, 0, 0.163], ["Fe", "4i", 0.3272, 0, 0.6706], ["As", "2c", 0, 0, 0.5]], "relaxed_in": "r²SCAN", "starting_structure": "a calculated one from the Alexandria database"}, "values": {"filled_shells": {"Fe 3d": {"electrons_per_atom": 6.8, "centre_eV": -2.72, "lower_mark_eV": -4.8, "upper_mark_eV": -0.9}, "As 4s": {"electrons_per_atom": 1.7, "centre_eV": -12.34, "lower_mark_eV": -13.9, "upper_mark_eV": -4.6}, "As 4p": {"electrons_per_atom": 3.9, "centre_eV": -5.25, "lower_mark_eV": -7.5, "upper_mark_eV": -1.5}}, "states_at_the_fermi_level_per_eV_per_atom": 0.57, "mean_states_per_eV_per_atom_in_ranges_from_the_fermi_level": {"−1.5 to 0 eV": 0.85, "−0.3 to 0 eV": 0.62, "0 to 0.3 eV": 0.59, "0 to 1.5 eV": 0.63}, "shares_at_the_fermi_level_percent": {"Fe 3d": 79, "As 4p": 8, "As 4s": 1, "the rest": 12}, "states_at_the_fermi_level_per_eV_per_atom_of_its_element": {"Fe 3d": 0.53, "As 4s": 0.044, "As 4p": 0.27}}, "ground_state": {"method": "r²SCAN", "program": "our DFT code", "energy_above_hull_meV_per_atom": 47, "magnetic_order": "ferromagnetic"}, "notes_on_the_results": {"notes": ["Within 1.5 eV of the Fermi level the density of states, per eV and atom and averaged over about 0.1 eV, is highest (1.39) at −1.40 eV. Within 1.5 eV of the Fermi level it is lowest (0.47) at +0.55 eV."]}, "run_times": {"this_property": ["Our DFT code, r²SCAN single point with density of states (6 atoms, 1,008 k-points, 6,348-point k-mesh for the density of states, spin-polarised): 2.1 min on 16 vCPUs (Intel Xeon)."]}}